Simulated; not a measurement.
{"step": "Rh(chd)* → Rh(cyclo[CH2CHCHCHCHCH])* + H*", "abbreviations": {"chd": "1,3-cyclohexadiene, C6H8"}, "face": "Rh(111)", "about": "Part of a network of reactions for the thermal atomic layer deposition of Rh on itself. The slab was cut from the crystal at rev-vdW-DF2's lattice (a = 3.811 Å), and is 6.6 Å thick, with its lowest 50% of atoms held. In rev-vdW-DF2's tests of this slab with Cl, CO and an adatom, a finer k-mesh than the energies' moved an energy of adsorption by up to 0.01 eV (0.6%), a wider cell (where the site was the same) by 0.04 eV (2.1%), and more held layers by 0.06 eV (3.0%), where the percentages are of those energies' mean size. The clean slab has no moment in rev-vdW-DF2, but r²SCAN+rVV10 has a magnetic state that is 3 meV an atom lower, which isn't used.", "method": "Plane-wave PAW DFT in our DFT code. rev-vdW-DF2 made the structures and vibrations, from starts that learned potentials proposed, and r²SCAN+rVV10, optB88-vdW and RPBE are single points on those structures. optB88-vdW is close kin to rev-vdW-DF2, so their agreement shows little, and RPBE has no dispersion, so it binds large fragments too weakly. A star marks what is adsorbed. Each fragment is alone in its cell on a clean face, where a film that grows is crowded and rough. Energies are electronic, with no zero-point energy unless they say so. The slab is Rh64, with its lowest 32 atoms held, in a cell of 1.01 nm² by 25 Å, with a dipole correction. Its k-mesh is 2×2 shifted for structures and 3×3 shifted for energies, which are extrapolated from a Gaussian smearing of 0.2 eV. Each energy had a search for lower electronic states. rev-vdW-DF2's also tested for a magnet, and the other methods have spin only where it found one. Wavenumbers are with the slab held still, so by the reduced mass the stretch of a bond to one of its atoms is too low, by up to about half where that atom is much the lighter. Reactants and products are each at their lowest found, and apart, from runs that aren't among those timed here. Atoms count as bonded within 1.22 times the sum of their covalent radii plus 0.1 Å, and hollows of different stacking aren't told apart.", "search": "The learned potential PET-MAD began 18 scans and 40 guesses with the bonds half made, and refined the lowest, which it also tried at 24 other places. Another learned potential climbed from 32 copies of the lowest tops. DFT tried 3 of the lowest paths, and a lower one may exist. Moves between sites and conformers are taken to be faster than the step. One calculator jumped between all these structures, which is the likely cause of any warning on its trajectory's energy.", "known_errors": ["Against 15 barriers of small molecules on Ru, Rh, Ir and NiAl, derived from measurements (three are those of functionals that match molecular beams, one of them RPBE), the mean absolute error was 0.41 eV (46% of the mean size) in rev-vdW-DF2, 0.50 (55%) in r²SCAN+rVV10, 0.35 (39%) in optB88-vdW and 0.16 (18%) in RPBE. On average rev-vdW-DF2 put the 7 from the gas 0.56 eV (77%) too low, the 5 splittings on the surface 0.29 eV (31%) too low and the 3 recombinations 0.28 eV (22%) too high. In rev-vdW-DF2, 29 differences between them of over 0.2 eV (0.87 on average) were 58% off, and 86% had the right sign. So rev-vdW-DF2 missed our pass mark (0.2 eV and 25%, with differences under 50% off and 85% right in sign). RPBE met it. Trends between faces are barely tested. No measured case had a halogen, a precursor or a large ligand, or was on Mo or a silicide.", "In all 26 whole reactions that were checked against tabulated enthalpies (of metal halides, carbonyls and RuO₄), all four methods put the way from the gaseous precursor to the film too far uphill, by a mean 1.6 to 1.9 eV a molecule (47% to 57% of the mean size). Their spread doesn't show this error, and how it's shared among the steps is unknown.", "A random 162 steps were searched again on PET-MAD alone, about three times as hard and from another seed. In rev-vdW-DF2 its top was over 0.1 eV lower (about 14% of a typical barrier) in 24, and that much higher in 11. Only 10 of the lower ones were converged saddles that lead to the products, and those were at most 0.5 eV lower.", "As a test of the program alone, VASP made r²SCAN+rVV10 single points on the same structures for 1099 steps of smaller fragments without spin. Its barriers differed from our DFT code's by a mean 0.004 eV (0.6% of their mean size), and by at most 0.03."], "outcome": "The top is a saddle that was converged on DFT's forces, with a negative curvature along its mode. DFT relaxations from its two sides gave the structures before and after it. Those could stop at 0.05 eV/Å, so either may be a shelf and no true minimum.", "top_above_the_reactants_eV": {"rev-vdW-DF2": 0.58, "r²SCAN+rVV10": 0.51, "optB88-vdW": 0.63, "RPBE": 1.04, "range": "0.53 eV, 77% of their mean size (0.12 eV without RPBE)"}, "reaction_energy_eV": {"rev-vdW-DF2": -0.45, "r²SCAN+rVV10": -0.64, "optB88-vdW": -0.33, "RPBE": 0.3, "range": "0.94 eV, 219% of their mean size (0.31 eV without RPBE)", "signs": "differ, but only by RPBE's"}, "rates": {"about": "By transition-state theory, at kT/h over the highest in free energy of the top and the two sides, with no tunnelling, diffusion or count of equivalent paths. Where two fragments meet, a constant is per site, and is to be multiplied by both coverages. The adsorbate's atoms vibrate harmonically on a rigid slab, with imaginary modes and those under 50 cm⁻¹ raised to that, which understates the entropy of what is loosely bound.", "°C": [200, 300, 400], "forward": {"rev-vdW-DF2_zero_point_change_to_the_top_eV": -0.11, "rev-vdW-DF2_prefactor_over_the_top_at_300_°C_per_s": "6.1e+11", "log10_rate_constant_per_s": {"rev-vdW-DF2": [6.8, 7.7, 8.3], "r²SCAN+rVV10": [7.5, 8.3, 8.8], "optB88-vdW": [6.2, 7.2, 7.9], "RPBE": [1.8, 3.5, 4.8], "range": [5.7, 4.8, 4.0], "range_without_RPBE": [1.3, 1.1, 0.9]}}, "backward": {"rev-vdW-DF2_zero_point_change_to_the_top_eV": 0.09, "rev-vdW-DF2_prefactor_over_the_top_at_300_°C_per_s": "1.6e+13", "log10_rate_constant_per_s": {"rev-vdW-DF2": [1.3, 3.4, 4.8], "r²SCAN+rVV10": [0.0, 2.3, 3.9], "optB88-vdW": [1.9, 3.9, 5.3], "RPBE": [4.3, 5.8, 6.9], "range": [4.3, 3.5, 3.0], "range_without_RPBE": [1.9, 1.6, 1.4]}}}, "in_rev-vdW-DF2": {"apart": {"Rh(chd)*": "Rh to 3 Rh", "Rh(cyclo[CH2CHCHCHCHCH])*": "Rh to 3 Rh; C to 1 Rh (×3)", "H*": "H to 3 Rh"}, "along_the_path": {"before": {"eV_against_the_top_on_the_structures_mesh": -0.43, "parting_C11–H13_Å": 1.1, "bonded": "Rh to 3 Rh; C to 1 Rh"}, "top": {"eV_against_the_top_on_the_structures_mesh": 0.0, "parting_C11–H13_Å": 1.18, "bonded": "Rh to 3 Rh; C to 1 Rh (×2)"}, "after": {"eV_against_the_top_on_the_structures_mesh": -0.51, "parting_C11–H13_Å": 2.22, "bonded": "Rh to 3 Rh; C to 1 Rh (×2); H to 3 Rh"}}, "at_the_top": {"bonds_to_the_slab_Å": {"Rh1–Rh(s)": [2.51, 2.57, 2.62], "C11–Rh(s)": [2.5], "C14–Rh(s)": [2.14]}, "own_bonds_Å": {"Rh1–C2": 2.16, "Rh1–C4": 2.08, "C2–C4": 1.44, "Rh1–C6": 2.18, "C4–C6": 1.42, "C6–C8": 1.5, "C8–C11": 1.54, "C11–H13": 1.18, "C2–C14": 1.48, "C11–C14": 1.5}, "bader_charge_e": 0.14, "bader_charges_e": {"Rh1": 0.18, "C2": -0.07, "C4": -0.1, "C6": -0.07, "C8": 0.05, "C11": -0.03, "C14": -0.08}, "work_function_eV": {"clean": 5.43, "with_it": 4.16}, "d_band_centre_of_the_bonded_atoms_when_clean_eV": -1.77, "largest_move_of_a_slab_atom_Å": 0.33, "wavenumbers_cm-1": "210i 59 65 81 101 149 172 205 313 335 429 516 528 560 694 745 789 817 839 874 897 940 950 969 1058 1095 1114 1143 1183 1241 1274 1316 1327 1356 1379 1397 1431 2018 2886 2905 2930 2948 3038 3050 3064", "structure_Å": "Rh1 0.00 0.00 2.02; C2 0.75 1.82 2.89; H3 0.05 2.66 2.87; C4 0.55 0.78 3.86; H5 -0.30 0.80 4.55; C6 1.38 -0.36 3.67; H7 1.12 -1.28 4.21; C8 2.83 -0.21 3.30; H9 3.43 -0.35 4.23; H10 3.13 -1.03 2.63; C11 3.21 1.15 2.70; H12 3.97 1.68 3.29; H13 3.85 0.92 1.74; C14 2.10 2.10 2.34; H15 2.36 3.16 2.44; Rh(s) 1.42 -0.72 0.00; Rh(s) -0.01 1.68 0.00; Rh(s) -1.35 -0.70 0.02; Rh(s) 2.66 1.69 0.31"}}, "run_times": ["a search for a fragment's poses with the learned potential PET-MAD (79 atoms): 431 s on 16 vCPUs (AMD EPYC).", "a search for a step's saddles with the learned potential PET-MAD (79 atoms): 753 s on 16 vCPUs (AMD EPYC).", "rev-vdW-DF2 search for a saddle and its ends in our DFT code, with the learned potential PET-MAD choosing the steps, 2 runs (79 atoms): 616 to 867 s each on 16 vCPUs (Intel Xeon).", "rev-vdW-DF2 relaxation of a slab in our DFT code (64 atoms): 27 s on 16 vCPUs (AMD EPYC).", "rev-vdW-DF2 single point on a slab in our DFT code, with a search for lower electronic states, 3 runs (64 to 79 atoms): 18 to 305 s each on 16 vCPUs (AMD EPYC).", "r²SCAN+rVV10 single point on a slab in our DFT code, with a search for lower electronic states, 2 runs (64 to 79 atoms): 101 to 212 s each on 16 vCPUs (AMD EPYC, Intel Xeon).", "optB88-vdW single point on a slab in our DFT code, with a search for lower electronic states, 2 runs (64 to 79 atoms): 40 to 45 s each on 16 vCPUs (AMD EPYC).", "RPBE single point on a slab in our DFT code, with a search for lower electronic states, 2 runs (64 to 79 atoms): 29 to 40 s each on 16 vCPUs (AMD EPYC).", "searches for saddles and their ends with a learned potential, and not DFT (79 atoms): 20 s on one shared H100.", "rev-vdW-DF2 force constants of an adsorbate by finite differences in our DFT code, 3 runs (79 atoms): 365 to 616 s each on 16 vCPUs (AMD EPYC, Intel Xeon)."]}